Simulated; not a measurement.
{"step": "the N vacancy + H₂ → 2 H on its cations, in a cell of charge +1", "site": "a vacancy of N", "place": "0.8 Å into the GaN from interface 2, the N face, (000-1), of GaN under Si₃N₄", "stack": "Si₃N₄ on the polar faces of GaN", "series": ["the reactions of one N vacancy (at N2, a vacancy of N) in a stack of Si₃N₄ on the polar faces of GaN, by the reagent"], "model": "The clean cell has 292 atoms and is 11.5 × 11.5 Å in the plane. It repeats 12 Å of GaN and 11 Å of amorphous Si₃N₄, with no vacuum. In the plane the GaN has r²SCAN's lattice constant (a = 3.184 Å). The film is one small network of about 3.0 g/cm³, which stands in for the glass. 10% of its atoms are H, which its band edges and permittivity leave out. Interface 1 has 13 Ga–N bonds to the film. Interface 2 has seven N–Si bonds to the film, with three threefold N atoms left unbonded to it. Both faces' bonding was chosen by counting electrons, to fill every bond and to offset the crystal's polarisation. In r²SCAN the highest filled level, which lies mostly on N in the film, is 0.4 eV over the channel's valence edge. The cell has one twofold N atom, five fourfold N atoms and one fivefold Si atom. The cell is one of 48 networks that were annealed by switching bonds under a model of springs, with 21 H atoms on chosen sorts of site. The learned potential PET-MAD relaxed the lowest, and r²SCAN chose among eight for a low energy, a clean gap, a small field in the channel and a usual density. The cell was aged until 47 anneals and pushes with PET-MAD proposed nothing that r²SCAN put 0.01 eV lower. r²SCAN then relaxed its atoms and its period. A real interface has many local structures, and this is only one.", "method": "Plane-wave PAW DFT in our DFT code, with waves that fade out about a cutoff of 510 eV and end at 561, the one k-point (¼, ¼, ¼) and 0.01 eV of Gaussian smearing. A model of springs sketched routes for this step, with its possible partners and the sides from which they meet. A learned potential followed those, and proposed 2 routes. The meta-GGA r²SCAN took a single point at each one's top, and relaxed the ends of the lowest 1, with all atoms free in a fixed lattice. It ran a climbing-image nudged elastic band of five inner images on 1 of them. The screened hybrid HSE06 then relaxed that route's ends and band again. The values in the double range-separated hybrid HISS are single points on HSE06's structures. A charge's periodic images are removed by this study's own solution of Komsa and Pasquarello's model for layered dielectrics. A band edge is the bulk's in the same functional, lined up by the potential in its layer. Every functional's start, top and end were solved with a search for lower electronic states. This is one step at one site of one model, and another mechanism can be lower. The energies have no vibrations, tunnelling or temperature.", "known_errors": "Against 10 measured activation energies of H₂'s reaction with dangling bonds and of the H's loss, with zero-point terms, HSE06 was 0.35 eV off on average (16% of their size). That missed our marks, but beat predicting no change between like cases. The others' mean misses were: HISS 0.36 eV (17%), r²SCAN 0.39 eV (18%). At the Si and Ge of a channel, its barriers counted from H₂ in the gas were on average 0.33 eV too low (21%), and its energies to free an H atom 0.48 eV too high (18%). Some of the measured barriers count from H₂ dissolved in the oxide, which could move that first error by 0.1 eV (6%) either way. Those are all in Si, SiGe, SiC or SiO₂, and no other material's, passivant's or step's energy was checked. In 162 cases drawn at random, a wider search from another seed found a top over 0.1 eV lower in r²SCAN for 11, by up to 1.05 eV (65% of its barrier). In 124 cases, VASP's r²SCAN barrier on the same structures differed by 0.01 eV on average (0.9%).", "notes": ["In HSE06 and r²SCAN the start's H₂ is stretched, so it is bound to the site and not free.", "In r²SCAN the start lies under 0.03 eV below the top, and so is hardly a minimum."], "conventions": "The reaction energy is the end's less the start's. Each is this route's own local minimum, with the reactants or the products side by side, and their lowest form can lie well under it. Atoms keep their numbers in the clean stack, but for added ones and the site's own H, which follow those, and z runs across the layers. Each near atom is given in one periodic image, so a bond may cross the cell's edge. An IAO charge is an atom's charge in our DFT code's intrinsic atomic orbitals. This thin cell's gap is wider than the bulk's, so it can hold a carrier on atoms that it would leave in a thick layer.", "bonds_in_HSE06": {"broken": ["Ga28–Si192", "H293–H294"], "formed": ["Ga28–H294", "Si192–H294"]}, "barrier_eV": {"HSE06": 0.04, "HISS": 0.06, "r²SCAN": 0.01}, "reverse_barrier_eV": {"HSE06": 1.35, "HISS": 1.56, "r²SCAN": 1.34}, "reaction_energy_eV": {"HSE06": -1.31, "HISS": -1.5, "r²SCAN": -1.33}, "agreement_of_the_functionals": {"spread_of_the_barrier": "0.05 eV, where HSE06's barrier is 0.04 eV", "all_give_the_reaction_energy_one_sign": true}, "paths": {"HSE06": {"distance_along_it_angstrom": [0.0, 0.45, 0.73, 0.98, 1.28, 1.59, 1.83], "uncorrected_energy_eV": [0.0, 0.04, -0.12, -0.57, -1.07, -1.28, -1.31], "lengths_angstrom": {"Ga16–H293": [1.96, 1.92, 1.86, 1.81, 1.75, 1.72, 1.72], "Ga18–H293": [1.94, 1.86, 1.8, 1.75, 1.71, 1.7, 1.7], "Ga28–Si192": [2.55, 2.61, 2.69, 2.77, 2.89, 2.99, 3.03], "Ga28–H293": [3.05, 2.87, 2.88, 2.93, 2.99, 2.96, 2.89], "Ga28–H294": [2.33, 2.11, 1.96, 1.85, 1.77, 1.73, 1.72], "Si192–H294": [2.21, 1.99, 1.82, 1.69, 1.58, 1.54, 1.52], "H293–H294": [0.79, 0.89, 1.12, 1.37, 1.63, 1.75, 1.76]}}, "r²SCAN": {"distance_along_it_angstrom": [0.0, 0.29, 0.6, 0.9, 1.2, 1.45, 1.75], "uncorrected_energy_eV": [0.0, 0.01, -0.11, -0.59, -1.08, -1.27, -1.33], "lengths_angstrom": {"Ga16–H293": [1.94, 1.92, 1.87, 1.8, 1.74, 1.72, 1.71], "Ga18–H293": [1.93, 1.87, 1.81, 1.75, 1.71, 1.69, 1.69], "Ga28–Si192": [2.55, 2.58, 2.67, 2.77, 2.88, 2.98, 3.03], "Ga28–H294": [2.28, 2.13, 1.98, 1.85, 1.77, 1.73, 1.7], "Si192–H294": [2.17, 2.03, 1.84, 1.68, 1.58, 1.54, 1.53], "H293–H294": [0.81, 0.87, 1.08, 1.37, 1.63, 1.76, 1.77]}}}, "hydrogen's_vibrations_in_r²SCAN": {"moving_atoms_with_all_others_held": ["H293", "H294"], "harmonic_modes_per_cm": {"start": [467, 545, 832, 863, 1228, 3215], "top": [390, 594, 828, 1025, 1262, 2444], "end": [757, 795, 891, 1336, 1621, 2019]}, "note": "The top's unstable mode needs atoms that are held here, so it isn't among these, and the top's zero-point term keeps a mode too many.", "zero_point_energy_to_add_eV": {"barrier": {"H": -0.038, "D": -0.027}, "reverse_barrier": {"H": -0.054, "D": -0.038}, "reaction_energy": {"H": 0.017, "D": 0.012}}}, "rates": {"about": "Estimates as (kT/h) exp(−barrier/kT), with any zero-point term above, and with no entropy or tunnelling. They are for atoms that already lie as at that end, so the supply of a reactant isn't in them. A barrier under 0.15 eV has none, nor has a path with no top between its ends, or an end that is held or that lies over a dip. The isotope ratio is from the harmonic partition functions of the modes above. An error of 0.1 eV is a factor of 18 at 125 °C, and of 6 at 400 °C.", "reverse at 125 °C": {"log10_per_second": {"HSE06": -3.5, "HISS": -6.1, "r²SCAN": -3.4}, "spread_in_decades": 2.7, "rate_over_that_with_D_for_every_moving_H": 1.3}, "reverse at 400 °C": {"log10_per_second": {"HSE06": 3.4, "HISS": 1.9, "r²SCAN": 3.5}, "spread_in_decades": 1.6, "rate_over_that_with_D_for_every_moving_H": 1.1}}, "electrons_in_HSE06": {"gap of GaN, eV": 3.21, "start": {"iao_charges": {"H293": 0.02, "H294": 0.07, "Si192": 1.05, "Ga28": 0.5, "Ga16": 0.82, "Ga18": 0.84}, "localised orbitals over the valence edge of GaN": [{"eV": 3.46, "spin": "both", "filling": 0.0, "largest_shares": {"H294": 0.13, "Ga16": 0.1, "Ga18": 0.07, "N9": 0.06}}]}, "top": {"iao_charges": {"H293": -0.07, "H294": 0.07, "Si192": 1.09, "Ga28": 0.55, "Ga16": 0.82, "Ga18": 0.83}, "localised orbitals over the valence edge of GaN": [{"eV": 3.43, "spin": "both", "filling": 0.0, "largest_shares": {"H294": 0.13, "Ga16": 0.09, "Ga18": 0.07, "N9": 0.06}}]}, "end": {"iao_charges": {"H293": -0.19, "H294": -0.18, "Si192": 1.32, "Ga28": 0.81, "Ga16": 0.77, "Ga18": 0.78}, "localised orbitals over the valence edge of GaN": [{"eV": 3.57, "spin": "both", "filling": 0.0, "largest_shares": {"H294": 0.07, "Ga28": 0.06, "H293": 0.04, "Ga16": 0.04}}]}}, "ends_in_HSE06": {"start": [{"atom": "H293", "bonds_angstrom": {"H294": 0.795, "Ga18": 1.939}, "bond_angles_degrees": [89.0]}, {"atom": "H294", "bonds_angstrom": {"H293": 0.795}}, {"atom": "Si192", "bonds_angstrom": {"N254": 1.688, "N274": 1.787, "N244": 1.835, "Ga28": 2.547}, "bond_angles_degrees": [91.5, 97.2, 101.0, 109.0, 118.0, 137.1]}, {"atom": "Ga28", "bonds_angstrom": {"N43": 1.981, "N10": 1.985, "N3": 2.05, "Si192": 2.547}, "bond_angles_degrees": [91.1, 91.9, 106.7, 108.3, 111.3, 143.6]}, {"atom": "Ga16", "bonds_angstrom": {"N1": 1.82, "N9": 1.917, "N31": 1.941}, "bond_angles_degrees": [114.1, 118.5, 121.9]}, {"atom": "Ga18", "bonds_angstrom": {"N5": 1.805, "N33": 1.875, "N4": 1.896, "H293": 1.939}, "bond_angles_degrees": [73.6, 82.3, 115.2, 118.9, 121.3, 133.2]}], "end": [{"atom": "H293", "bonds_angstrom": {"Ga18": 1.7, "Ga16": 1.72}, "bond_angles_degrees": [154.6]}, {"atom": "H294", "bonds_angstrom": {"Si192": 1.525, "Ga28": 1.715}, "bond_angles_degrees": [138.8]}, {"atom": "Si192", "bonds_angstrom": {"H294": 1.525, "N254": 1.663, "N274": 1.742, "N244": 1.776}, "bond_angles_degrees": [98.7, 101.4, 105.0, 112.2, 113.6, 123.7]}, {"atom": "Ga28", "bonds_angstrom": {"H294": 1.715, "N43": 1.906, "N10": 1.922, "N3": 1.965}, "bond_angles_degrees": [93.9, 94.7, 114.1, 114.3, 114.5, 120.2]}, {"atom": "Ga16", "bonds_angstrom": {"H293": 1.72, "N1": 1.835, "N31": 1.962, "N9": 2.004}, "bond_angles_degrees": [89.0, 101.7, 111.8, 114.5, 115.7, 121.9]}, {"atom": "Ga18", "bonds_angstrom": {"H293": 1.7, "N5": 1.848, "N33": 1.9, "N4": 1.923}, "bond_angles_degrees": [92.0, 95.1, 112.7, 113.4, 115.0, 126.6]}]}, "near_atoms_in_HSE06_angstrom": {"start": {"H294": [0.21, -0.21, 0.16], "H293": [0.72, -0.7, 0.52], "Si192": [-0.49, 0.31, -1.87], "Ga28": [-1.46, 1.42, 0.21], "Ga18": [2.0, 0.76, 0.63], "Ga16": [-0.65, -2.08, 0.41], "N274": [0.85, -0.8, -2.25], "N31": [-0.62, -1.71, 2.31], "N43": [-1.44, 1.38, 2.19], "Ga47": [-0.17, 0.09, 2.96], "N4": [2.92, -0.71, -0.14], "N33": [1.64, 0.6, 2.46], "N5": [2.1, 2.37, -0.17], "N254": [0.03, 1.72, -2.63], "N9": [-2.29, -2.16, -0.58], "N1": [0.76, -3.07, -0.18], "N244": [-2.17, -0.12, -2.48], "Si188": [2.68, -0.73, -1.86], "N3": [-0.96, 3.28, -0.5], "N10": [-3.32, 1.01, -0.35], "Ga17": [2.42, -2.53, 0.47], "Si221": [-2.41, -1.89, -2.49], "Si209": [-0.91, 3.12, -2.32], "Si219": [-3.28, 1.26, -2.12], "Si187": [0.38, -1.52, -3.81], "Ga50": [2.06, 2.43, 3.04], "Si190": [0.39, 1.53, -4.33], "Ga23": [3.81, 2.9, 0.41], "Ga20": [4.79, -0.24, 0.39], "Ga22": [0.33, -4.79, 0.39], "Ga30": [-2.82, -3.94, 0.31], "Ga29": [-2.33, 4.42, 0.34]}, "top, those over 0.1 Å from the start": {"H294": [0.0, 0.0, 0.0], "H293": [0.56, -0.52, 0.45]}, "end, those over 0.1 Å from the start": {"H294": [-0.7, 0.61, -0.59], "H293": [0.38, -0.39, 0.36], "Si192": [-0.49, 0.27, -2.07], "Ga28": [-1.66, 1.66, 0.36], "Ga18": [1.75, 0.6, 0.6], "Ga16": [-0.49, -1.87, 0.4], "N5": [2.02, 2.28, -0.11], "Ga23": [3.73, 2.84, 0.42]}}, "run_times": ["r²SCAN relaxation in our DFT code (292 atoms): 60 s on 16 vCPUs (AMD EPYC).", "r²SCAN single point with a search for lower states in our DFT code, 4 runs (292 to 293 atoms): 124 to 338 s each on 16 vCPUs (AMD EPYC, Intel Xeon).", "sketches of the reaction's routes from a model of springs: 4 s on 2 vCPUs (AMD EPYC).", "searches for saddles and their ends with a learned potential, and not DFT (293 atoms): 30 s on one shared H100.", "r²SCAN single point in our DFT code, 2 runs (293 atoms): 46 to 89 s each on 16 vCPUs (AMD EPYC, Intel Xeon).", "r²SCAN relaxation of a reaction's end in our DFT code, 2 runs (293 atoms): 100 to 108 s each on 16 vCPUs (AMD EPYC).", "r²SCAN elastic band in our DFT code (293 atoms): 2,119 s on 16 vCPUs (Intel Xeon).", "HSE06 relaxation in our DFT code (292 atoms): 520 s on 16 vCPUs (AMD EPYC).", "HSE06 single point with a search for lower states in our DFT code (292 atoms): 599 s on 32 vCPUs (AMD EPYC).", "HSE06 relaxation of a reaction's end in our DFT code (293 atoms): 497 s on 16 vCPUs (AMD EPYC).", "HSE06 relaxation of a reaction's end in our DFT code (293 atoms): 17 s on one H100.", "HSE06 elastic band in our DFT code (293 atoms): 100 s on one H100.", "HSE06 single point with a search for lower states in our DFT code, 3 runs (293 atoms): 38 to 40 s each on one H100.", "HISS single point with a search for lower states in our DFT code, 3 runs (293 atoms): 53 to 73 s each on one H100.", "HISS single point with a search for lower states in our DFT code (292 atoms): 620 s on 32 vCPUs (AMD EPYC).", "r²SCAN displacements of hydrogen in our DFT code, 3 runs (293 atoms): 547 to 1,096 s each on 16 vCPUs (AMD EPYC, Intel Xeon)."]}